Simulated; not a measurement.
{"pair": "Lu–Au", "atomic_numbers": [71, 79], "series": ["Short-range repulsion between Lu and another atom", "Short-range repulsion between Au and another atom"], "about": "The energy of two neutral atoms as they're pushed together, over that of the separate atoms in the same method. It sets how an ion scatters and slows in plasma etching, sputtering and implantation. Each value is that of the lowest electronic state found with the nuclei at rest. A real collision can be too fast to stay in that state, and can eject electrons, and in a solid the neighbours change the last few eV.", "method": "All-electron calculations in PySCF, spin-unrestricted, with scalar relativity (spin-free X2C), Gaussian nuclei, density fitting and no spin–orbit coupling. The basis is Dyall's uncontracted all-electron triple-zeta one, to which we added even-tempered diffuse functions, and d and f functions in its gaps. It has no counterpoise correction. Of the functionals, r²SCAN is the main one, and only ωB97M-V has a term for dispersion.", "search": "At each distance r²SCAN searched the spins and the numbers of filled σ, π, δ and φ orbitals, in the like double-zeta basis, with real orbitals and the symmetry C2v. It moved one electron at a time, tried the neighbouring distances' configurations and orbitals, and tried opposite spins on the two atoms. The other methods ranked up to twelve of its configurations within 2 eV of its lowest, in that basis. Its own lowest few and each of theirs were then run in the triple-zeta basis, where each method gives its lowest. They all start from r²SCAN's orbitals, so they can miss a state that it puts higher or lacks, as where Hartree–Fock would part the two spins further, or slide into another of the same symmetry. No solution's stability was tested, so one may be a saddle point, and too high. For each free atom, up to eight within 2 eV were run in every method. A d-block atom was also run from every high-spin filling of its s and d orbitals, and of their hybrids. Under about 100 eV, Hartree–Fock then made a like search of its own for the pair, and gives the lower of its two results. MP2 and CCSD(T) weren't run on that search's states.", "correlated_methods": "CCSD(T) is unrestricted MP2 in the triple-zeta basis, plus the difference between CCSD(T) and MP2 in the double-zeta one, without its highest empty orbitals. For the pair it's the lowest over the configurations that are lowest in r²SCAN, ωB97M-V or MP2. A run with an amplitude over 0.6 has broken down, and isn't counted, for the pair or for an atom. CCSD(T) also needs the same Hartree–Fock determinant in both bases. So under 100 eV it isn't given where a jump in the difference between their MP2 correlation energies suggests otherwise, as at about 0.2% of points. MP2 and CCSD(T) correlate the outer 34 of the 150 electrons, and are given only at distances where a gap still lies between those and the rest. In MP2 tests of four heavy pairs that freeze shallow shells, that raised the repulsion by up to 4% at 20 to 110 eV, and by up to 16% at a few eV.", "formulas": "ZBL, Kr–C and Molière aren't calculations of this pair. They're the general screened Coulomb formulas that simulators of sputtering and implantation use, with the last two on Firsov's screening length, as in SDTrimSP's manual (Mutzke et al., report IPP 2019-02).", "numerical_checks": "A sample of 89 pairs was searched again, about twice as widely. Atoms with open d shells are the hardest to search, and there is one such atom in 39 of those pairs, and two in 14. Of the sample's 1845 distances, the second search was over 0.05 eV lower at 5 (at worst by 0.08 eV, for Mg–La at 2.2 Å, or 4% of its energy of 2.11 eV), and the first at 4 (at worst by 0.12 eV, for Br–Zr at 2 Å, or 7.1% of its energy of -1.67 eV). At 24 test geometries of 12 pairs, a much finer grid, exact integrals on the same density, and dropping fewer nearly dependent functions each moved r²SCAN's repulsion by at most 0.004 eV, and at most 0.7%.", "lab_check": "This sort of pair hasn't been checked against measurements, which we have only for pairs of noble gases. Pairs of noble gases missed our check against 26 curves of 14 pairs, which were fitted to the scattering of fast beams between 1954 and 1974, and mostly come from one review (Leonas, Sov. Phys. Usp. 15, 266 (1973)). At the middles of those curves, from 0.4 to 78 eV, r²SCAN's closest approach is off by a mean 5.4% (the mark was 5%, the signed mean is +3.7% and the worst 13%), CCSD(T)'s by 5.4% and the ZBL formula's by 9.7%. In its changes between pairs, of a mean 0.61 Å, r²SCAN is off by 21% (the mark was a third), with the right sign in 219 of the 222 over 0.1 Å.", "free_atoms_in_r²SCAN": {"Lu": {"spin": 1, "highest_filled_level_eV": -2.62}, "Au": {"spin": 1, "highest_filled_level_eV": -6.33}}, "energies_eV": [{"distance_Å": 0.45, "r²SCAN": 7437.5, "LDA": 7420.8, "PBE0": 7432.7, "ωB97M-V": 7437.1, "Hartree–Fock": 7437.8, "MP2": 7441.9, "CCSD(T)": 7440.9, "ZBL": 8698.2, "Kr–C": 7157.6, "Molière": 9175.6}, {"distance_Å": 0.5, "r²SCAN": 5233.1, "LDA": 5219.6, "PBE0": 5229.3, "ωB97M-V": 5232.7, "Hartree–Fock": 5231.9, "ZBL": 6231.1, "Kr–C": 5045.0, "Molière": 6650.1}, {"distance_Å": 0.6, "r²SCAN": 2648.4, "LDA": 2639.7, "PBE0": 2646.1, "ωB97M-V": 2648.7, "Hartree–Fock": 2645.1, "ZBL": 3371.4, "Kr–C": 2644.3, "Molière": 3603.5}, {"distance_Å": 0.7, "r²SCAN": 1442.6, "LDA": 1436.4, "PBE0": 1441.5, "ωB97M-V": 1443.5, "Hartree–Fock": 1440.9, "ZBL": 1923.6, "Kr–C": 1460.9, "Molière": 2011.1}, {"distance_Å": 0.8, "r²SCAN": 821.1, "LDA": 816.6, "PBE0": 820.8, "ωB97M-V": 822.4, "Hartree–Fock": 821.8, "ZBL": 1142.4, "Kr–C": 837.2, "Molière": 1146.2}, {"distance_Å": 0.9, "r²SCAN": 481.2, "LDA": 477.8, "PBE0": 481.4, "ωB97M-V": 482.7, "Hartree–Fock": 483.2, "MP2": 480.3, "CCSD(T)": 482.1, "ZBL": 700.8, "Kr–C": 492.4, "Molière": 663.7}, {"distance_Å": 1.0, "r²SCAN": 289.6, "LDA": 287.0, "PBE0": 290.2, "ωB97M-V": 291.2, "Hartree–Fock": 292.4, "MP2": 288.6, "CCSD(T)": 290.6, "ZBL": 442.0, "Kr–C": 295.0, "Molière": 389.1}, {"distance_Å": 1.1, "r²SCAN": 178.1, "LDA": 176.0, "PBE0": 178.9, "ωB97M-V": 179.8, "Hartree–Fock": 181.4, "MP2": 177.2, "CCSD(T)": 179.3, "ZBL": 285.7, "Kr–C": 179.3, "Molière": 230.4}, {"distance_Å": 1.2, "r²SCAN": 111.3, "LDA": 109.4, "PBE0": 112.1, "ωB97M-V": 112.9, "Hartree–Fock": 114.8, "MP2": 110.4, "CCSD(T)": 112.4, "ZBL": 188.7, "Kr–C": 110.1, "Molière": 137.6}, {"distance_Å": 1.3, "r²SCAN": 70.13, "LDA": 68.45, "PBE0": 70.96, "ωB97M-V": 71.66, "Hartree–Fock": 73.72, "MP2": 69.41, "CCSD(T)": 71.25, "ZBL": 127.2, "Kr–C": 68.16, "Molière": 82.75}, {"distance_Å": 1.4, "r²SCAN": 44.16, "LDA": 42.5, "PBE0": 44.92, "ωB97M-V": 45.58, "Hartree–Fock": 47.69, "MP2": 43.53, "CCSD(T)": 45.21, "ZBL": 87.25, "Kr–C": 42.5, "Molière": 50.06}, {"distance_Å": 1.5, "r²SCAN": 27.47, "LDA": 25.92, "PBE0": 28.23, "ωB97M-V": 28.83, "Hartree–Fock": 30.98, "MP2": 26.93, "CCSD(T)": 28.38, "ZBL": 60.82, "Kr–C": 26.64, "Molière": 30.44}, {"distance_Å": 1.6, "r²SCAN": 16.69, "LDA": 15.01, "PBE0": 17.31, "ωB97M-V": 17.74, "Hartree–Fock": 20.15, "MP2": 15.95, "CCSD(T)": 17.25, "ZBL": 43.0, "Kr–C": 16.78, "Molière": 18.59}, {"distance_Å": 1.8, "r²SCAN": 4.704, "LDA": 3.297, "PBE0": 5.291, "ωB97M-V": 5.659, "Hartree–Fock": 8.152, "MP2": 4.055, "CCSD(T)": 5.099, "ZBL": 22.28, "Kr–C": 6.739, "Molière": 7.012}, {"distance_Å": 2.0, "r²SCAN": -0.516, "LDA": -1.701, "PBE0": 0.007, "ωB97M-V": 0.307, "Hartree–Fock": 2.544, "MP2": -1.096, "CCSD(T)": -0.276, "ZBL": 11.98, "Kr–C": 2.74, "Molière": 2.678}, {"distance_Å": 2.2, "r²SCAN": -2.739, "LDA": -3.745, "PBE0": -2.293, "ωB97M-V": -2.066, "Hartree–Fock": -0.107, "MP2": -3.261, "CCSD(T)": -2.635, "ZBL": 6.62, "Kr–C": 1.126, "Molière": 1.033}], "closest_approach": {"about": "The turning point of a head-on collision with that energy in the centre-of-mass frame, by interpolating each method's energies.", "values": [{"energy_eV": 1, "distance_Å": {"r²SCAN": 1.922, "LDA": 1.871, "PBE0": 1.947, "ωB97M-V": 1.963, "Hartree–Fock": 2.073, "MP2": 1.897, "CCSD(T)": 1.935, "ZBL": 2.878, "Kr–C": 2.227, "Molière": 2.207}, "formulas'_errors_in_%_of_r²SCAN's_distance": {"ZBL": 49.7, "Kr–C": 15.8, "Molière": 14.8}, "of_the_methods_but_Hartree–Fock": {"spread_in_%_of_r²SCAN's_distance": 4.8, "against_ZBL": "all stop the atoms closer together"}}, {"energy_eV": 3, "distance_Å": {"r²SCAN": 1.849, "LDA": 1.808, "PBE0": 1.868, "ωB97M-V": 1.88, "Hartree–Fock": 1.98, "MP2": 1.83, "CCSD(T)": 1.86, "ZBL": 2.478, "Kr–C": 1.98, "Molière": 1.976}, "formulas'_errors_in_%_of_r²SCAN's_distance": {"ZBL": 34.0, "Kr–C": 7.1, "Molière": 6.9}, "of_the_methods_but_Hartree–Fock": {"spread_in_%_of_r²SCAN's_distance": 3.9, "against_ZBL": "all stop the atoms closer together"}}, {"energy_eV": 10, "distance_Å": {"r²SCAN": 1.691, "LDA": 1.666, "PBE0": 1.701, "ωB97M-V": 1.708, "Hartree–Fock": 1.758, "MP2": 1.679, "CCSD(T)": 1.699, "ZBL": 2.06, "Kr–C": 1.713, "Molière": 1.727}, "formulas'_errors_in_%_of_r²SCAN's_distance": {"ZBL": 21.8, "Kr–C": 1.3, "Molière": 2.1}, "of_the_methods_but_Hartree–Fock": {"spread_in_%_of_r²SCAN's_distance": 2.5, "against_ZBL": "all stop the atoms closer together"}}, {"energy_eV": 30, "distance_Å": {"r²SCAN": 1.482, "LDA": 1.471, "PBE0": 1.487, "ωB97M-V": 1.492, "Hartree–Fock": 1.507, "MP2": 1.478, "CCSD(T)": 1.488, "ZBL": 1.708, "Kr–C": 1.474, "Molière": 1.503}, "formulas'_errors_in_%_of_r²SCAN's_distance": {"ZBL": 15.3, "Kr–C": -0.5, "Molière": 1.4}, "of_the_methods_but_Hartree–Fock": {"spread_in_%_of_r²SCAN's_distance": 1.4, "against_ZBL": "all stop the atoms closer together"}}, {"energy_eV": 100, "distance_Å": {"r²SCAN": 1.223, "LDA": 1.219, "PBE0": 1.225, "ωB97M-V": 1.226, "Hartree–Fock": 1.231, "MP2": 1.221, "CCSD(T)": 1.226, "ZBL": 1.363, "Kr–C": 1.22, "Molière": 1.263}, "formulas'_errors_in_%_of_r²SCAN's_distance": {"ZBL": 11.5, "Kr–C": -0.3, "Molière": 3.2}, "of_the_methods_but_Hartree–Fock": {"spread_in_%_of_r²SCAN's_distance": 0.6, "against_ZBL": "all stop the atoms closer together"}}, {"energy_eV": 300, "distance_Å": {"r²SCAN": 0.993, "LDA": 0.991, "PBE0": 0.993, "ωB97M-V": 0.994, "Hartree–Fock": 0.995, "MP2": 0.992, "CCSD(T)": 0.994, "ZBL": 1.089, "Kr–C": 0.997, "Molière": 1.049}, "formulas'_errors_in_%_of_r²SCAN's_distance": {"ZBL": 9.6, "Kr–C": 0.4, "Molière": 5.7}, "of_the_methods_but_Hartree–Fock": {"spread_in_%_of_r²SCAN's_distance": 0.3, "against_ZBL": "all stop the atoms closer together"}}, {"energy_eV": 1000, "distance_Å": {"r²SCAN": 0.764, "LDA": 0.763, "PBE0": 0.764, "ωB97M-V": 0.765, "Hartree–Fock": 0.764, "ZBL": 0.827, "Kr–C": 0.768, "Molière": 0.825}, "formulas'_errors_in_%_of_r²SCAN's_distance": {"ZBL": 8.2, "Kr–C": 0.4, "Molière": 7.9}, "of_the_methods_but_Hartree–Fock": {"spread_in_%_of_r²SCAN's_distance": 0.1, "against_ZBL": "all stop the atoms closer together"}}, {"energy_eV": 3000, "distance_Å": {"r²SCAN": 0.581, "LDA": 0.58, "PBE0": 0.581, "ωB97M-V": 0.581, "Hartree–Fock": 0.581, "ZBL": 0.62, "Kr–C": 0.58, "Molière": 0.631}, "formulas'_errors_in_%_of_r²SCAN's_distance": {"ZBL": 6.8, "Kr–C": -0.2, "Molière": 8.6}, "of_the_methods_but_Hartree–Fock": {"spread_in_%_of_r²SCAN's_distance": 0.1, "against_ZBL": "all stop the atoms closer together"}}]}, "momentum_transfer_cross_section": {"about": "The classical scattering integral of 1 − cos θ over the impact area, at that energy in the centre-of-mass frame, by our own quadrature. A calculated curve counts only where it's positive, so the pair's attraction is left out. The nuclear stopping is the energy that the moving atom loses to one at rest, integrated over the impact area, and so is that area times half its loss in a head-on collision. It's for the elements' mean masses, and leaves out electronic stopping.", "values": [{"energy_eV": 100, "area_Å²": {"r²SCAN": 5.33, "LDA": 5.3, "PBE0": 5.35, "ωB97M-V": 5.37, "Hartree–Fock": 5.41, "MP2": 5.32, "CCSD(T)": 5.36, "ZBL": 6.66, "Kr–C": 5.22, "Molière": 5.54}, "formulas'_errors_in_%_of_r²SCAN's_area": {"ZBL": 24.9, "Kr–C": -2.0, "Molière": 3.8}, "nuclear_stopping": {"Lu on Au": {"energy_in_the_laboratory_eV": 189, "eV_Å²": {"r²SCAN": 502.0, "ZBL": 627.0}}, "Au on Lu": {"energy_in_the_laboratory_eV": 213, "eV_Å²": {"r²SCAN": 565.0, "ZBL": 705.0}}}}, {"energy_eV": 300, "area_Å²": {"r²SCAN": 3.57, "LDA": 3.56, "PBE0": 3.58, "ωB97M-V": 3.58, "Hartree–Fock": 3.58, "MP2": 3.57, "CCSD(T)": 3.58, "ZBL": 4.31, "Kr–C": 3.57, "Molière": 3.9}, "formulas'_errors_in_%_of_r²SCAN's_area": {"ZBL": 20.6, "Kr–C": -0.2, "Molière": 9.2}, "nuclear_stopping": {"Lu on Au": {"energy_in_the_laboratory_eV": 566, "eV_Å²": {"r²SCAN": 1010.0, "ZBL": 1220.0}}, "Au on Lu": {"energy_in_the_laboratory_eV": 638, "eV_Å²": {"r²SCAN": 1140.0, "ZBL": 1370.0}}}}, {"energy_eV": 1000, "area_Å²": {"r²SCAN": 2.16, "LDA": 2.16, "PBE0": 2.16, "ωB97M-V": 2.16, "Hartree–Fock": 2.16, "ZBL": 2.54, "Kr–C": 2.18, "Molière": 2.48}, "formulas'_errors_in_%_of_r²SCAN's_area": {"ZBL": 17.6, "Kr–C": 0.9, "Molière": 14.9}, "nuclear_stopping": {"Lu on Au": {"energy_in_the_laboratory_eV": 1888, "eV_Å²": {"r²SCAN": 2030.0, "ZBL": 2390.0}}, "Au on Lu": {"energy_in_the_laboratory_eV": 2126, "eV_Å²": {"r²SCAN": 2290.0, "ZBL": 2690.0}}}}, {"energy_eV": 3000, "area_Å²": {"r²SCAN": 1.28, "LDA": 1.28, "PBE0": 1.28, "ωB97M-V": 1.28, "Hartree–Fock": 1.28, "ZBL": 1.48, "Kr–C": 1.29, "Molière": 1.51}, "formulas'_errors_in_%_of_r²SCAN's_area": {"ZBL": 15.2, "Kr–C": 0.4, "Molière": 18.1}, "nuclear_stopping": {"Lu on Au": {"energy_in_the_laboratory_eV": 5665, "eV_Å²": {"r²SCAN": 3620.0, "ZBL": 4170.0}}, "Au on Lu": {"energy_in_the_laboratory_eV": 6377, "eV_Å²": {"r²SCAN": 4070.0, "ZBL": 4690.0}}}}]}, "electronic_states": {"about": "In r²SCAN. The screening is the energy as a share of the bare nuclei's repulsion. The spin is the excess of electrons with one spin over those with the other, or 2S. Where S² is well over S(S + 1), the determinant mixes several spin states, and its spin needn't be the true ground state's. Other methods' spins are given where their lowest configuration's differs. A dipole is positive if the second atom's end is. The next configuration's energy is over the lowest's, and is given only where one that was run lies within 1 eV. It has to differ in its numbers of σ, π, δ or φ electrons, or of doubly filled orbitals.", "values": [{"distance_Å": 0.45, "screening": 0.0414, "electrons": "49 σ, 64 π, 29 δ, 8 φ", "spin": 2, "S²": 2.01, "highest_filled_level_eV": -3.35, "dipole_D": -1.52, "spin_in_other_methods": {"LDA": 0, "PBE0": 0, "ωB97M-V": 0, "Hartree–Fock": 0, "MP2": 0, "CCSD(T)": 0}, "next_configuration_eV": 0.4, "starts_tried": 20}, {"distance_Å": 0.5, "screening": 0.0324, "electrons": "50 σ, 64 π, 28 δ, 8 φ", "spin": 0, "S²": 0.0, "highest_filled_level_eV": -4.02, "dipole_D": -2.36, "next_configuration_eV": 0.79, "starts_tried": 17}, {"distance_Å": 0.6, "screening": 0.0197, "electrons": "51 σ, 63 π, 28 δ, 8 φ", "spin": 0, "S²": 1.01, "highest_filled_level_eV": -3.07, "dipole_D": -3.42, "spin_in_other_methods": {"LDA": 2, "PBE0": 2, "ωB97M-V": 2, "Hartree–Fock": 2}, "next_configuration_eV": 0.01, "starts_tried": 22}, {"distance_Å": 0.7, "screening": 0.0125, "electrons": "51 σ, 63 π, 28 δ, 8 φ", "spin": 2, "S²": 2.01, "highest_filled_level_eV": -3.04, "dipole_D": -5.24, "spin_in_other_methods": {"Hartree–Fock": 4}, "next_configuration_eV": 0.0, "starts_tried": 21}, {"distance_Å": 0.8, "screening": 0.00813, "electrons": "52 σ, 62 π, 28 δ, 8 φ", "spin": 2, "S²": 2.06, "highest_filled_level_eV": -3.96, "dipole_D": -5.64, "next_configuration_eV": 0.78, "starts_tried": 18}, {"distance_Å": 0.9, "screening": 0.00536, "electrons": "52 σ, 62 π, 28 δ, 8 φ", "spin": 2, "S²": 2.02, "highest_filled_level_eV": -4.33, "dipole_D": -5.27, "starts_tried": 18}, {"distance_Å": 1.0, "screening": 0.00359, "electrons": "52 σ, 62 π, 28 δ, 8 φ", "spin": 2, "S²": 2.02, "highest_filled_level_eV": -4.24, "dipole_D": -5.25, "starts_tried": 18}, {"distance_Å": 1.1, "screening": 0.00243, "electrons": "52 σ, 62 π, 28 δ, 8 φ", "spin": 2, "S²": 2.01, "highest_filled_level_eV": -4.09, "dipole_D": -5.34, "next_configuration_eV": 0.86, "starts_tried": 17}, {"distance_Å": 1.2, "screening": 0.00165, "electrons": "52 σ, 62 π, 28 δ, 8 φ", "spin": 2, "S²": 2.01, "highest_filled_level_eV": -3.93, "dipole_D": -5.42, "next_configuration_eV": 0.52, "starts_tried": 16}, {"distance_Å": 1.3, "screening": 0.00113, "electrons": "52 σ, 62 π, 28 δ, 8 φ", "spin": 2, "S²": 2.01, "highest_filled_level_eV": -3.74, "dipole_D": -5.5, "next_configuration_eV": 0.17, "starts_tried": 18}, {"distance_Å": 1.4, "screening": 0.000765, "electrons": "53 σ, 61 π, 28 δ, 8 φ", "spin": 2, "S²": 2.01, "highest_filled_level_eV": -3.83, "dipole_D": -2.08, "next_configuration_eV": 0.17, "starts_tried": 18}, {"distance_Å": 1.5, "screening": 0.00051, "electrons": "53 σ, 61 π, 28 δ, 8 φ", "spin": 2, "S²": 2.01, "highest_filled_level_eV": -3.57, "dipole_D": -2.42, "spin_in_other_methods": {"LDA": 0, "ωB97M-V": 0, "CCSD(T)": 0}, "next_configuration_eV": 0.28, "starts_tried": 18}, {"distance_Å": 1.6, "screening": 0.000331, "electrons": "54 σ, 60 π, 28 δ, 8 φ", "spin": 0, "S²": 0.0, "highest_filled_level_eV": -3.61, "dipole_D": 1.0, "spin_in_other_methods": {"Hartree–Fock": 2}, "next_configuration_eV": 0.02, "starts_tried": 16}, {"distance_Å": 1.8, "screening": 0.000105, "electrons": "54 σ, 60 π, 28 δ, 8 φ", "spin": 0, "S²": 0.0, "highest_filled_level_eV": -3.72, "dipole_D": 0.37, "next_configuration_eV": 0.53, "starts_tried": 12}, {"distance_Å": 2.0, "screening": -1.28e-05, "electrons": "54 σ, 60 π, 28 δ, 8 φ", "spin": 0, "S²": 0.0, "highest_filled_level_eV": -3.87, "dipole_D": -0.07, "next_configuration_eV": 0.91, "starts_tried": 12}, {"distance_Å": 2.2, "screening": -7.46e-05, "electrons": "54 σ, 60 π, 28 δ, 8 φ", "spin": 0, "S²": 0.0, "highest_filled_level_eV": -4.04, "dipole_D": -0.56, "starts_tried": 12}]}, "convergence_with_the_basis": [{"distance_Å": 0.6, "r²SCAN_eV": {"double_zeta": 2676.6, "triple_zeta": 2648.4, "quadruple_zeta": 2642.7}, "triple_over_quadruple_in_%": 0.2}, {"distance_Å": 1.0, "r²SCAN_eV": {"double_zeta": 295.4, "triple_zeta": 289.6, "quadruple_zeta": 286.9}, "triple_over_quadruple_in_%": 0.9}, {"distance_Å": 1.5, "r²SCAN_eV": {"double_zeta": 27.83, "triple_zeta": 27.47, "quadruple_zeta": 27.21}, "triple_over_quadruple_in_%": 0.9}, {"distance_Å": 1.8, "r²SCAN_eV": {"double_zeta": 4.825, "triple_zeta": 4.704, "quadruple_zeta": 4.667}, "triple_over_quadruple_in_%": 0.8}], "against_VASP": {"about": "How close VASP's PAW files can come. These are other runs than those above: r²SCAN without spin and with Fermi smearing of 0.3 eV, for the pair and its atoms, so that both codes treat spin and occupations alike. The values are free energies. VASP had its PBE-made files, a cubic box of 11 Å and the stated cutoff. Its error is against PySCF with all electrons, and includes those of its frozen cores, its overlapping spheres, its cutoff and its box, and that of PySCF's basis. The box's reached 3.5% in tests with Cs, at 3 eV. VASP's error is given as a percentage only where the all-electron repulsion is over 3 eV. A null is a run that didn't converge or finish, as VASP's may not where its spheres overlap far.", "values": [{"distance_Å": 1.2, "all_electrons_eV": 111.6, "VASP_eV": {"Lu_3 and Au at 400 eV": 57.51, "Lu and Au at 400 eV": 75.46, "Lu and Au_sv_GW at 900 eV": 176.9}, "error_in_%": {"Lu_3 and Au at 400 eV": -48.5, "Lu and Au at 400 eV": -32.4, "Lu and Au_sv_GW at 900 eV": 58.5}}, {"distance_Å": 1.3, "all_electrons_eV": 70.28, "VASP_eV": {"Lu_3 and Au at 400 eV": 38.69, "Lu and Au at 400 eV": 52.9, "Lu and Au_sv_GW at 900 eV": 109.4}, "error_in_%": {"Lu_3 and Au at 400 eV": -45.0, "Lu and Au at 400 eV": -24.7, "Lu and Au_sv_GW at 900 eV": 55.6}}, {"distance_Å": 1.4, "all_electrons_eV": 44.2, "VASP_eV": {"Lu_3 and Au at 400 eV": 26.63, "Lu and Au at 400 eV": 38.37, "Lu and Au_sv_GW at 900 eV": 65.56}, "error_in_%": {"Lu_3 and Au at 400 eV": -39.7, "Lu and Au at 400 eV": -13.2, "Lu and Au_sv_GW at 900 eV": 48.3}}, {"distance_Å": 1.5, "all_electrons_eV": 27.47, "VASP_eV": {"Lu_3 and Au at 400 eV": 18.38, "Lu and Au at 400 eV": 26.67, "Lu and Au_sv_GW at 900 eV": 38.3}, "error_in_%": {"Lu_3 and Au at 400 eV": -33.1, "Lu and Au at 400 eV": -2.9, "Lu and Au_sv_GW at 900 eV": 39.4}}, {"distance_Å": 1.6, "all_electrons_eV": 16.62, "VASP_eV": {"Lu_3 and Au at 400 eV": 12.34, "Lu and Au at 400 eV": 17.53, "Lu and Au_sv_GW at 900 eV": 21.87}, "error_in_%": {"Lu_3 and Au at 400 eV": -25.7, "Lu and Au at 400 eV": 5.5, "Lu and Au_sv_GW at 900 eV": 31.6}}, {"distance_Å": 1.8, "all_electrons_eV": 4.846, "VASP_eV": {"Lu_3 and Au at 400 eV": 4.199, "Lu and Au at 400 eV": 5.836, "Lu and Au_sv_GW at 900 eV": 6.036}, "error_in_%": {"Lu_3 and Au at 400 eV": -13.4, "Lu and Au at 400 eV": 20.4, "Lu and Au_sv_GW at 900 eV": 24.6}}, {"distance_Å": 2.0, "all_electrons_eV": -0.287, "VASP_eV": {"Lu_3 and Au at 400 eV": -0.441, "Lu and Au at 400 eV": 0.11, "Lu and Au_sv_GW at 900 eV": 0.028}}, {"distance_Å": 2.2, "all_electrons_eV": -2.474, "VASP_eV": {"Lu_3 and Au at 400 eV": -2.624, "Lu and Au at 400 eV": -2.339, "Lu and Au_sv_GW at 900 eV": -2.346}}, {"distance_Å": 2.4, "all_electrons_eV": -3.279, "VASP_eV": {"Lu_3 and Au at 400 eV": -3.372, "Lu and Au at 400 eV": -3.215, "Lu and Au_sv_GW at 900 eV": -3.203}}]}, "run_times": ["a free atom's levels in PySCF, in r²SCAN and then Hartree–Fock, to choose its frozen core, 2 runs (1 atoms): 18 to 28 s each on 16 vCPUs (AMD EPYC).", "all-electron runs of a free atom in PySCF: a search of its configurations in r²SCAN, and then LDA, PBE0, ωB97M-V, Hartree–Fock, MP2 and CCSD(T), 2 runs (1 atoms): 147 to 216 s each on 16 vCPUs (AMD EPYC).", "all-electron runs of the pair at each distance in PySCF: a search of its configurations in r²SCAN, and then LDA, PBE0, ωB97M-V, Hartree–Fock, MP2 and CCSD(T) (2 atoms): 13,917 s on 32 vCPUs (AMD EPYC).", "a search of the pair's configurations, in all-electron Hartree–Fock in PySCF (2 atoms): 5,738 s on 32 vCPUs (AMD EPYC).", "all-electron runs of a free atom in PySCF, from each high-spin filling of its s and d orbitals: r²SCAN, LDA, PBE0, ωB97M-V, Hartree–Fock, MP2 and CCSD(T), 2 runs (1 atoms): 109 to 289 s each on 16 vCPUs (AMD EPYC, Intel Xeon).", "all-electron r²SCAN single points without spin in PySCF, of the pair and its atoms (2 atoms): 1,084 s on 16 vCPUs (AMD EPYC)."]}